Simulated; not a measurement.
{"formula": "HgS", "space_group": "P3_221", "property": "point defect", "of": {"defect": "Ni on Hg's site"}, "method": {"name": "r²SCAN+rVV10 supercell at one k-point, searched from several starting structures in PBEsol, corrected for its size, and set against HSE06's band edges, with the energies of the states that are stable or nearly so from a larger supercell of 144 atoms", "program": "VASP 6.6.1, with our DFT code for the band edges and the permittivity, and pydefect 0.10.1 for the correction", "known_error": "Twenty-nine levels of Ti to Cu, nearly all in tetrahedral semiconductors, were 0.2 eV from measured ones on average, but both in gaps of over 3.5 eV were 0.8 too high; formation energies were 0.5 eV off for Schottky and Frenkel pairs, nearly all in halides, and a like calculation of neutral oxygen vacancies was 0.8 eV off; those tests had no larger supercell."}, "notes": ["Charges from +4 to −2 were calculated, in a supercell of 54 atoms whose images lie 12.0 Å apart. There, at one mean-value k-point, away from Γ, VASP relaxed 43 defect structures with PBEsol, and then, with r²SCAN+rVV10, the best at each charge that the defect held. A relaxation stops, often at its first step in the second functional, once it is predicted to gain under 4 meV more in the first or 8 meV in the second, and that gain is counted. One that runs out of steps may have up to 50 meV left. The size correction (after Kumagai and Oba) uses a static permittivity of 15 to 21 by axis.", "The remaining notes are on the crystal's structure and ground state.", "The gap in r²SCAN+rVV10 is typically 20 to 30% too narrow, by our tests."], "caution": "Some of these results are doubtful; see the notes after them.", "structure": {"cell": {"a": 4.161, "c": 9.534}, "sites": [["Hg", "3a", 0.2768, 0, "2/3"], ["S", "3b", 0.5076, 0, "1/6"]], "relaxed_in": "r²SCAN+rVV10", "starting_structure": "a measured one from the Crystallography Open Database"}, "values": {"host_band_gap_eV": 2.21, "stable_charges": null, "transition_levels": [{"charges": "+3/+2", "above_valence_band_eV": null, "below_conduction_band_eV": null}, {"charges": "+2/+1", "above_valence_band_eV": null, "below_conduction_band_eV": null}, {"charges": "+1/0", "above_valence_band_eV": 0.37, "below_conduction_band_eV": 1.84}, {"charges": "0/-1", "above_valence_band_eV": 1.69, "below_conduction_band_eV": 0.52}], "formation_energy_with_fermi_level_at_valence_band_top_eV": {"+4": 0.67, "+3": 0.34, "+2": null, "+1": 0.55, "0": 0.92, "-1": 2.61, "-2": 5.14}, "formation_energy_with_fermi_level_in_mid_gap_eV": 0.92, "growth_for_these_energies": {"favours_the_defect": "most", "chemical_potentials_from_elements_at_0_K_eV": {"Ni": -0.54, "Hg": 0.0}, "in_equilibrium_with": ["elemental Hg", "solid Ni₃S₄ from the Materials Project"]}, "unpaired_electrons": {"+3": 1, "+2": 0, "+1": 1, "0": 2, "-1": 1}, "capture_of_a_carrier": {"charge_before": -1, "captures": "hole", "zero_phonon_line_eV": 1.69, "relaxation_energy_eV": 0.35, "mean_phonon_energy_meV": 20, "huang_rhys_factor": 17.3, "classical_barrier_to_nonradiative_capture_eV": 1.29, "emission_peak_if_radiative_eV": 1.34, "emission_width_at_300_K_eV": 0.32}}, "ground_state": {"method": "r²SCAN+rVV10", "program": "our DFT code", "energy_above_hull_meV_per_atom": 0, "magnetic_order": "none"}, "notes_on_the_results": {"notes": ["Aligned by the mean electrostatic potential, HSE06's valence-band top lies 0.36 eV below r²SCAN+rVV10's, and its conduction-band bottom 0.20 eV above r²SCAN+rVV10's, whose gap is 1.65 eV with the supercell's settings. These values leave out spin–orbit coupling, which narrows the ground state's gap by 0.02 eV. Unless it is said below, a deep level stays put while those edges move, so its depth changes by that edge's shift.", "With r²SCAN+rVV10, VASP also relaxed the states that are stable or nearly so in a larger supercell, of 144 atoms whose images lie 15.7 Å apart, and corrected them likewise. That changed their energies by +0.49 eV at +4, +0.42 eV at +3, +0.40 eV at +2, −0.02 eV at +1, +0.01 eV at 0, −0.03 eV at −1 and +0.05 eV at −2. The results include those changes, while the structures, the relaxation that follows a capture and any other state's energy are the first cell's. Counting from the valence-band top, the first cell alone gave (+3/+1) at 0.32 eV; (+1/0) at 0.34 eV; (0/−1) at 1.73 eV. Not all of that is settled. A still larger cell might move (+3/+1) by up to as much again, either way.", "At a charge of 0, with two unpaired electrons and 81% of the atoms' spin on one Ni, it has 4 S at 2.27 to 2.40 Å, where Hg had 2 S at 2.39 Å, and lies 0.3 Å off the site. At a charge of −1, with one unpaired electron and 83% of the atoms' spin on one Ni, it has 4 S at 2.31 Å, where Hg had 2 S at 2.39 Å, and lies 0.5 Å off the site. At a charge of +1, with one unpaired electron and 84% of the atoms' spin on one Ni, it has 4 S at 2.19 to 2.31 Å, where Hg had 2 S at 2.39 Å. At a charge of +3, with one unpaired electron and 61% of the atoms' spin on one S and one Ni, it has 4 S at 2.09 to 2.26 Å, where Hg had 2 S at 2.39 Å (of which 1 S is now 3.39 Å away), and lies 1.7 Å off the site, and one S atom has moved 2.9 Å towards the defect's site.", "At a charge of +4 it or the atoms near it can rearrange, but the best such structure that was found misses being stable by 0.33 eV where it comes nearest: it has 4 S at 2.22 to 2.30 Å, where Hg had 2 S at 2.39 Å (of which 1 S is now 3.01 Å away), and lies 1.5 Å off the site, and one S atom has moved 2.7 Å off its site.", "At a charge of −1 the defect can capture a hole from the valence-band top, which frees 1.69 eV. The atoms then move, by 6.4 amu^½ Å in mass-weighted distance, and give 0.35 eV to phonons, so the emission peaks at 1.34 eV. Of that relaxation, 0.12 eV is the correction for the cell's size, mostly for the ions' polarisation beyond it. The motion and its forces are only those within the cell. By the forces that set off that motion, the phonons' mean energy is 20 meV, and so the Huang–Rhys factor is 17. That makes the band 0.20 eV wide at half its height in the cold, and 0.32 eV at 300 K. The two states' parabolas cross 1.3 eV up, which is the classical barrier to capture without light. Any error in HSE06's gap passes into these energies. Stiff modes rule the phonons' mean energy, so the Huang–Rhys factor is a lower bound. This isn't the light of a transition within Ni's own d or f shells, which wasn't calculated. In our tests in GaN, this method's emission peaks were 0.15 to 0.9 eV too low.", "At a charge of +4 at least one starting structure didn't settle, or rearranged the whole cell, and is left out. Where Ni has a partly filled d or f shell, its levels are less sure, since r²SCAN misplaces such a shell.", "The closed shell at a charge of +2 came out unstable beside a stable open one, from whose structure it wasn't started. So a lower form or spin of it may have been missed, and its energy and levels aren't settled.", "These numbers aren't settled, and are only for information. The charges that came out stable are +3, +1, 0 and −1. With the Fermi level at the valence-band top, the formation energy came out at 0.83 eV at a charge of +2. Counted from the valence-band top, the runs put the level (+3/+1) at 0.10 eV.", "Its structure at a charge of +2 isn't described here, and may differ by bonds that are broken or made. An electron that might trap itself beside it wasn't sought. Places off the site weren't searched at a charge of 0, and so small an ion may lie lower at one. Only the nearest neighbours are listed, so longer bonds may be left out."]}, "run_times": {"this_property": ["Our DFT code, r²SCAN single point, 2 runs (6 atoms): 6 s (72 k-points) and 11 s (300 k-points) on 4 vCPUs (AMD EPYC).", "Our DFT code, r²SCAN single point with band energies, 4 runs (6 atoms): from 6 s (72 k-points, bands at 12 k-points) to 11 s (72 k-points, bands at 69 k-points) on 4 vCPUs (AMD EPYC), summing to 30 s.", "Our DFT code, HSE06 single point with band energies (6 atoms, 72 k-points, bands at 2 k-points): 20 s on 16 vCPUs (AMD EPYC).", "Our DFT code, r²SCAN DFPT Γ-point phonons, permittivity and Born charges with their ground state (6 atoms, 144 k-points, further k-points of its own for the field's response): 19 s on 16 vCPUs (AMD EPYC).", "pydefect, finite-size charge corrections, 54 runs: 2 to 5 s each on 4 vCPUs, summing to 2.0 min.", "Its runs, timed or not, include those on the perfect crystal, and any on an element, but not those behind its hull of competing phases."]}}